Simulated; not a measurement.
{"formula": "CdZn3Te4", "space_group": "P-43m", "property": "barrier to an atom's migration", "of": {"atom": "Te", "mechanism": "interstitial", "path": "the easiest"}, "method": {"name": "r²SCAN+rVV10 in a supercell, on paths from nudged elastic bands in the learned potential PET-MAD", "program": "The DFT code, with UPET 0.3.1 and ASE 3.30 for the paths", "known_error": "For insulators' own interstitials we have compared only four barriers with measurements, and plain r²SCAN was 0.2 to 0.4 eV too low for F in three fluorites, and 0.06 for Ag in AgBr."}, "notes": ["The barrier is the least energy, above the lowest form of one isolated interstitial, at which the hops that were found join into an endless path. The energy to make the interstitial, its binding to other defects, and zero-point motion are left out.", "The supercell has 64 atoms and repeats every 12.4 Å, with the crystal's lattice held. The supercell is neutral, but its interstitial may pass charge to the crystal's bands, and a real one may be charged.", "The potential's own values, the hops' lengths, the neighbours at the saddle and the size corrections come from structures that the learned potential PET-MAD relaxed and DFT didn't. The potential was trained on r²SCAN.", "Each energy has its own size correction, for the strain between the defect and its periodic copies, which the potential finds in a cell of 256 atoms.", "For such a defect a potential can be much farther from DFT than for a simple ion in a salt.", "Fixed settings of the search for hops, unless a run says otherwise: BFGS relaxes the defect's forms to 0.015 eV/Å or for 150 steps, whichever comes first. A band starts with 5 to 9 images between its ends, and has springs of 1 eV/Å² and the improved tangent. FIRE moves it to 0.3 eV/Å or for 25 steps, and then, with its top image climbing and looser limits for the others, to 0.04 eV/Å or for 80 steps. A band that passes a resting place is split there. A top image that hasn't settled is then moved on its own, by BFGS. A hop is given up if its ends relax to other places, if over 0.12 eV/Å is left on its top image, or if an atom jumps over 2.2 Å between images. In a larger cell BFGS relaxes each form and saddle to 0.01 eV/Å or for 110 steps, with a saddle kept from moving along its band. Any band still running 120 minutes into the search is stopped, and so is any relaxation at 180 minutes.", "Fixed settings of DFT's correction of a hop: it takes up to 10 quasi-Newton steps, which start from the potential's force constants and move no atom over 0.2 Å. They end once the next is predicted to change the energy by under 0.02 eV, or 0.06 after the last that is allowed, and that change is added. A saddle whose first forces reach 0.15 eV/Å (rms) is also tested by a step off it, if any step is left.", "The values leave out spin–orbit coupling.", "The remaining notes are on the crystal's structure and ground state.", "The gap in r²SCAN+rVV10 is typically 20 to 30% too narrow, by our tests.", "With spin–orbit coupling a gap in r²SCAN+rVV10 is usually too narrow, so it needn't be nearer the real one than the gap without."], "caution": "Some of these results are doubtful; see the notes after them.", "values": {"barrier_eV": 0.05, "path_crosses_the_crystal": "along ⟨110⟩, or along a like direction in a separate row", "hops_calculated_in_DFT": [{"between": "form A and form A", "atoms_move_by_Å": [1.63, 1.45, 1.45], "saddle_above_the_lowest_form_eV": 0.05}], "neighbours_of_the_atom_that_moves_farthest": {"at_the_limiting_saddle": "1 Zn at 2.46 Å and 2 Cd at 3.39 to 3.43 Å", "nearest_other_atom_there": "Te at 2.91 Å", "nearest_Zn_there_had_they_not_moved": "1.81 Å"}, "size_correction_in_the_barrier_eV": -0.04, "by_the_learned_potential_alone": {"barrier_eV": 0.18, "energies_along_the_limiting_hop_without_size_correction_eV": [0.0, 0.1, 0.19, 0.21, 0.18, 0.09, 0.0], "limiting_hop_bows_by_Å": 0.1}}, "structure": {"cell": {"a": 6.192}, "sites": [["Cd", "1a", 0, 0, 0], ["Zn", "3c", 0, 0.5, 0.5], ["Te", "4e", 0.2598, 0.2598, 0.2598]], "relaxed_in": "r²SCAN+rVV10", "starting_structure": "an ordered model of a disordered alloy, made by putting other elements into a structure from the Materials Project or the Crystallography Open Database and relaxing it with the learned potential PET-OMat"}, "ground_state": {"method": "r²SCAN+rVV10", "program": "dft", "energy_above_hull_meV_per_atom": 11, "magnetic_order": "none"}, "notes_on_the_results": {"notes": ["As the potential relaxes it, without DFT, the interstitial can rest in several forms. Form A is a pair of Te atoms 2.76 Å apart, in place of one on a site of Te. Form B, which is 0.29 eV higher, is at (0.27, 0.46, 0.54), with 1 Zn at 2.46 Å and 2 Te at 2.87 Å. Form C, which is 0.30 eV higher, is a pair of Te atoms 2.84 Å apart, in place of one on a site of Te. Form D, which is 0.40 eV higher, is a pair of Te atoms 2.68 Å apart, in place of one on a site of Te.", "For the interstitial and the saddle, DFT's energy is that of a structure which the potential relaxed and DFT didn't, since DFT's forces on it were already small.", "The interstitial and the saddle were both started with a spin, and ended with none.", "On the potential's interstitial and saddle, r²SCAN+rVV10 found forces of 0.06 eV/Å (rms), so small that the energy to be gained by relaxing was only estimated.", "Joining hops into one network in all three directions takes 0.34 eV, by a calculation that rests partly on structures which only the potential relaxed.", "In the supercell the potential has 0.21 eV for the saddle that limits its own easiest path, and on the same structures, with no atom moved, a second potential, PET-OMat, has 0.08 eV.", "The search follows a limited number of forms and hops, and can miss a lower path. Of 40 candidate hops, 9 were followed to a saddle, and 3 of those proved to be several hops in a row."]}, "run_times": {"this_property": ["The learned potential PET-MAD, relaxations and nudged elastic bands for an interstitial's hops (65 atoms, at least 9 paths, minima and saddles relaxed again with 257 atoms): 9.3 min on 16 vCPUs (Intel Xeon).", "The learned potential PET-MAD, finite-difference Hessian to precondition DFT's steps, 2 runs (65 atoms): 46 to 51 s each on 4 vCPUs.", "r²SCAN+rVV10 single point, 2 runs (65 atoms, 1 k-point, spin-polarised): 34 to 59 s each on 16 vCPUs (AMD EPYC).", "Together these used 3.0 vCPU-hours."]}}